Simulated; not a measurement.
{"formula": "Y2MgRh5Ge2", "space_group": "P4/mbm", "property": "plasma frequency and Fermi velocity", "method": {"name": "r²SCAN", "program": "The DFT code and BoltzTraP2 26.3.1", "known_error": "In our tests on 28 metals, its plasma frequencies missed the measured ones by 13% in the median and were mostly too high, most of all in the magnets Fe and FeSn, at 1.7 and 2.6 times the measured."}, "notes": ["BoltzTraP2 interpolated the bands from 441 irreducible k-points. The sums over the Fermi surface are at 300 K, without spin–orbit coupling. The plasma frequency is Drude's, unscreened. All electrons are taken to have one mean free path λ, which isn't calculated. Correlations that make electrons heavier are left out."], "structure": {"cell": {"a": 9.84, "c": 3.514}, "sites": [["Y", "4g", 0.1737, 0.6737, 0], ["Mg", "2a", 0, 0, 0], ["Rh", "2c", 0, 0.5, 0.5], ["Rh", "8j", 0.0681, 0.2123, 0.5], ["Ge", "4g", 0.3748, 0.8748, 0]], "relaxed_in": "r²SCAN", "starting_structure": "a calculated one from the Alexandria database"}, "values": {"plasma_frequency_eV": 3.42, "rms_fermi_velocity_1e5_m_per_s": 5.29, "resistivity_times_mean_free_path_1e-16_ohm_m2": 23.0, "lowest_plasma_frequency_eV": 1.99, "highest_plasma_frequency_eV": 5.21, "resistivity_times_mean_free_path_along_best_axis_1e-16_ohm_m2": 10.5, "resistivity_times_mean_free_path_along_worst_axis_1e-16_ohm_m2": 56.5}, "ground_state": {"method": "r²SCAN", "program": "dft", "energy_above_hull_meV_per_atom": 36, "magnetic_order": "none"}, "notes_on_the_results": {"notes": ["The plasma frequency is 1.99 eV in the ab plane and 5.21 along c, with a root mean square of 3.42. On their own k-mesh, these sums have 0.27 states per eV and atom at the Fermi level.", "The resistivity times λ is 56.5 × 10⁻¹⁶ Ω m² in the ab plane and 10.5 along c, with a harmonic mean of 23.0."]}, "run_times": {"this_property": ["r²SCAN single point with band energies, 7 runs (20 atoms, 126 k-points): from 23 s (bands at 78 k-points) to 1.9 min (bands at 320 k-points) on 16 vCPUs (Intel Xeon), summing to 7.8 min.", "BoltzTraP2, band interpolation and Boltzmann transport, 4 runs (20 atoms, 12 bands): from 3 s (36 irreducible k-points) to 6 s (441 irreducible k-points) on 4 vCPUs (AMD EPYC), summing to 17 s.", "Together these used 2.1 vCPU-hours."]}}